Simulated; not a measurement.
{"formula": "CsMgH3", "space_group": "R-3m", "property": "point defect", "of": {"defect": "interstitial Mg"}, "method": {"name": "HSE06 supercell at one k-point, with the atoms held where r²SCAN left them after a search in PBEsol, and corrected for its size", "program": "VASP 6.6.1, with our DFT code for the band gap and the permittivities, and pydefect 0.10.1 for the correction"}, "notes": ["Charges from +2 to 0 were calculated, in a supercell of 60 atoms whose images lie 10.3 Å apart. There, at one mean-value k-point, away from Γ, VASP relaxed seven defect structures with PBEsol, and then, with r²SCAN, the best at each charge that the defect held. A relaxation stops, often at its first step in the second functional, once it is predicted to gain under 4 meV more in the first or 8 meV in the second, and that gain is counted. One that runs out of steps may have up to 50 meV left. The size correction (after Kumagai and Oba) uses a static permittivity of 7.9.", "Only its likeliest places were calculated, so a lower one may have been missed. Only the nearest neighbours are listed, so longer bonds may be left out.", "The remaining notes are on the crystal's structure and ground state.", "The measured crystal that matches it was made under high pressure, and may be only metastable at normal pressure.", "The gap in r²SCAN is typically 20 to 30% too narrow, by our tests."], "caution": "Some of these results are doubtful; see the notes after them.", "values": {"host_band_gap_eV": 3.67, "stable_charges": [2, 1, 0], "further_charges_may_be_stable": true, "transition_levels": [{"charges": "+2/+1", "above_valence_band_eV": 2.65, "below_conduction_band_eV": 1.02}, {"charges": "+1/0", "above_valence_band_eV": 2.84, "below_conduction_band_eV": 0.84}]}, "structure": {"cell": {"a": 6.232, "c": 22.249}, "sites": [["Cs", "3a", 0, 0, 0], ["Cs", "6c", 0, 0, 0.2132], ["Mg", "3b", 0, 0, 0.5], ["Mg", "6c", 0, 0, 0.3791], ["H", "9e", 0.5, 0, 0], ["H", "18h", 0.1362, 0.8638, 0.5591]], "relaxed_in": "r²SCAN", "starting_structure": "a measured one, of the deuterated compound, from the Crystallography Open Database"}, "ground_state": {"method": "r²SCAN", "program": "our DFT code", "energy_above_hull_meV_per_atom": 0, "magnetic_order": "none"}, "notes_on_the_results": {"notes": ["VASP then ran HSE06 on three of the defect's structures and on the perfect cell, with the atoms held. Those are the states that were stable in r²SCAN or might become so, and the hybrid hasn't tested any other charge. The valence-band top is the perfect cell's highest level, moved by r²SCAN's step from its k-point to the true top, and the gap of 3.7 eV is HSE06's by our DFT code.", "As the Fermi level rises through the gap, the defect's charge goes from +2 to +1, then 0. (+2/+1) lies 2.65 eV above the valence-band top and 1.02 eV below the conduction-band bottom. (+1/0) lies 2.84 eV above the valence-band top and 0.84 eV below the conduction-band bottom. No negative state was found to be stable in the gap.", "Counting from the valence-band top, the study from r²SCAN's energies, in the same gap, has (+2/+1) at 2.65 eV; (+1/0) at 3.06 eV.", "At a charge of +2, it has 3 H at 1.79 Å, and one Cs atom has moved 0.8 Å away from it. At a charge of +1, with one unpaired electron and 66% of the atoms' spin on one Mg and one Cs, it has 3 H at 1.88 Å, and one Cs atom has moved 1.2 Å away from it. At a charge of 0, it has 3 H at 1.77 to 1.99 Å, and one H atom has moved 1.4 Å off its site.", "No run was made at a negative charge, since the search stops where PBEsol shows no level of the defect's own for more electrons, so such a state isn't ruled out.", "The charge +1 is stable by only 0.09 eV, which is within this method's error, so it may not be stable at all. HSE06 often makes so wide a gap too narrow, by a few tenths of an eV or, in the widest, by over 2 eV, so levels may lie further from one edge or both than is given, and one just inside the true gap may be missed.", "Another form of this crystal is 3 meV per atom lower, so this one may be unstable to a distortion that this supercell can't hold."], "on_the_method": {"known_error": "This sort of defect wasn't checked systematically, but donors' levels deeper than 0.1 eV were 0.3 eV from measured ones on average, and anion vacancies' 0.5 eV."}}, "run_times": {"this_property": ["Our DFT code, r²SCAN single point (15 atoms, 49 k-points): 6 s on 4 vCPUs (Intel Xeon).", "Our DFT code, HSE06 single point with band energies (15 atoms, 25 k-points, bands at 2 k-points): 21 s on 16 vCPUs (AMD EPYC).", "Our DFT code, r²SCAN single point with band energies (15 atoms, 108 k-points, bands at 4 k-points): 10 s on 4 vCPUs (Intel Xeon).", "Our DFT code, r²SCAN DFPT Γ-point phonons, permittivity and Born charges with their ground state (15 atoms, 49 k-points, further k-points of its own for the field's response): 17 s on 16 vCPUs (AMD EPYC).", "pydefect, finite-size charge corrections, 9 runs: 2 to 3 s each on 4 vCPUs, summing to 24 s.", "Its runs, timed or not, include those on the perfect crystal, and the semilocal search for the defect's structures."]}}